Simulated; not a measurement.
{"formula": "CsAgPu2S4", "space_group": "Cmcm", "property": "relaxed structure and formation energy", "method": {"name": "r²SCAN+rVV10", "program": "dft", "known_error": "On compounds of Pa to Cm in our tests, with or without rVV10, it missed over 50 measured formation enthalpies by 0.07 to 0.08 eV per atom and 147 volumes by 2.2% on average."}, "notes": ["A learned potential took the relaxation's first steps, and DFT finished it. No distortion of lower symmetry was looked for, except any that an order of spins or orbitals brings, so the crystal may be unstable against one.", "The values with spin–orbit coupling rest on a further run, with no atom moved and the spins started along c. All the others leave it out. With Pa to Cm we haven't tested the coupling's effect on the formation energy against measurement, and it can differ much between functionals and between programs.", "The hull is built from a list of measured and predicted phases of these elements, in the same method. Most of those were relaxed by a learned potential and then loosely by DFT, which in a few left the potential's cell as it was.", "In our tests the cohesive energies of 22 transition metals missed by 0.4 eV per atom on average, and a compound carries its elements' errors in proportion.", "In our tests the cohesive energies of Th to Cm missed by up to 1 eV per atom.", "The density takes Pu's mass number as 244.", "A label such as S1 counts that element's sites, in the structure's order.", "The formation energy is relative to bcc Cs, fcc Ag, distorted δ-Pu (not its usual form, antiferromagnetic in r²SCAN+rVV10, unlike the real metal) and orthorhombic S₈.", "Our list of phases has no other structure of this formula, so none was compared.", "A partly filled 5f shell has several states in r²SCAN, and a calculation can end in one that is up to 0.1 eV per atom above the lowest, with another gap and another ranking of the magnetic orders.", "The moments on plutonium are the spins alone, without the orbital moment, which opposes the spin and is usually as large or larger. The real moments on plutonium, and their order, may be quite different, or they may vanish. With five 5f electrons plutonium's real moment is about 1 μB at most, and with six it is zero, so a larger spin here doesn't mean a larger real moment.", "Plutonium has no stable isotope, so this crystal is radioactive.", "Its two gaps alone don't show whether spin–orbit coupling has inverted the bands.", "r²SCAN+rVV10 can choose the wrong magnetic order, or give one to a crystal that really has none."], "caution": "Some of these results are doubtful; see the notes after them.", "structure": {"cell": {"a": 4.152, "b": 14.231, "c": 14.22}, "sites": [["Cs", "4c", 0, 0.1137, 0.25], ["Ag", "4c", 0, 0.8348, 0.25], ["Pu", "8f", 0, 0.37, 0.0609], ["S", "4a", 0, 0, 0], ["S", "4c", 0, 0.4323, 0.25], ["S", "8f", 0, 0.2554, 0.599]], "relaxed_in": "r²SCAN+rVV10", "before_relaxation": {"source": "a calculated one from the Alexandria database", "space_group": "Cmcm", "cell": {"a": 4.164, "b": 14.074, "c": 14.266}, "sites": [["Cs", "4c", 0, 0.1114, 0.25], ["Ag", "4c", 0, 0.8328, 0.25], ["Pu", "8f", 0, 0.3685, 0.0606], ["S", "4a", 0, 0, 0], ["S", "4c", 0, 0.4293, 0.25], ["S", "8f", 0, 0.2558, 0.5968]]}}, "values": {"formation_energy_eV_per_atom": -1.681, "energy_above_hull_meV_per_atom": 21, "cohesive_energy_eV_per_atom": 4.64, "band_gap_eV": 0.16, "gap_is_direct": false, "least_direct_gap_eV": 0.17, "density_g_per_cm3": 6.78, "volume_Å3_per_atom": 26.25, "magnetic_order": "ferromagnetic", "kind_of_order_is_decided_in_this_method": false, "net_moment_μB_per_formula_unit": 10.0, "formation_energy_with_spin_orbit_eV_per_atom": -1.656, "band_gap_with_spin_orbit_eV": 0.11, "dimensions_of_bonding": 3, "is_polar": false, "nearest_neighbours_Å": {"Ag–S": 2.5, "Pu–S": 2.79, "Cs–S": 3.31}, "neighbours": {"Cs": "8 S (2 at 3.31, 4 at 3.52 and 2 at 3.91 Å) and 2 Ag at 3.77 Å [1 more S at 4.53 Å]", "Ag": "4 S at 2.50 Å [AgS₄ tetrahedron, angles 107 to 118°]", "Pu": "6 S at 2.79 to 2.91 Å [PuS₆ octahedron, angles 78 to 97°]", "S1": "4 Pu at 2.91 Å and 2 Cs at 3.91 Å", "S2": "2 Ag at 2.50 Å (112° apart), 2 Pu at 2.83 Å and 2 Cs at 3.31 Å", "S3": "1 Ag at 2.50 Å, 3 Pu (2 at 2.79 and 1 at 2.80 Å) and 2 Cs at 3.52 Å"}, "shortest_distances_of_other_pairs_Å": {"Ag–Pu": 3.43}, "lowest_mixture_of_other_formulas": [{"formula": "CsAgPuS3", "space_group": "Cmcm", "share_of_atoms": 0.375, "formation_energy_eV_per_atom": -1.441, "structure_is_by_analogy": true}, {"formula": "Pu2S3", "space_group": "Pnma", "share_of_atoms": 0.312, "formation_energy_eV_per_atom": -2.157, "structure_is_by_analogy": true}, {"formula": "CsPuS2", "space_group": "R-3m", "share_of_atoms": 0.25, "formation_energy_eV_per_atom": -1.953, "structure_is_by_analogy": true}, {"formula": "Ag", "share_of_atoms": 0.062}], "energy_above_that_mixture_meV_per_atom": 21}, "notes_on_the_results": {"notes": ["Through its 4 S, Ag shares edges with 4 Pu, and corners with 2 Ag (Ag–S–Ag 112°) and 2 Pu. Through its 6 S, Pu shares edges with 2 Ag and 5 Pu, and corners with 1 Ag and 3 Pu (Pu–S–Pu 144 to 180°). That count leaves out Cs.", "The magnetic order is undecided, since the lowest states are too close to rank with confidence.", "The gap depends on the order: in r²SCAN+rVV10 and on the same k-points, another state, with opposed spins and no net moment, has a gap that is 0.41 eV wider.", "The band gap is indirect, from Γ to the zone-boundary point k = (0, 1, 0). Both edges of the gap belong to the majority spin. The least direct gap within one spin lies at Γ. r²SCAN puts the filled 5f levels of plutonium too high and the empty ones too low, so the real gap may be much wider than r²SCAN's. Here k is in the reciprocal axes of the conventional cell."]}, "run_times": {"relaxation_and_ground_state": ["The learned potential PET-OMat, first guess at the structure, which DFT may not use (16 atoms): 11 s on 4 vCPUs (AMD EPYC).", "r²SCAN+rVV10 single point, 4 runs (16 atoms, spin-polarised): from 2.2 min to 2.8 min (both of those: 40 k-points, light settings) on 4 vCPUs (Intel Xeon), summing to 9.8 min.", "r²SCAN+rVV10 single point, 14 runs (spin-polarised): from 28 s (32 atoms, 20 k-points, light settings) to 2.4 min (32 atoms, 48 k-points) on 16 vCPUs, summing to 17 min.", "r²SCAN+rVV10 relaxation (16 atoms, 96 k-points, spin-polarised, 6 steps): 5.5 min on 16 vCPUs (Intel Xeon).", "r²SCAN+rVV10 single point with band energies, 3 runs (16 atoms, spin-polarised): from 75 s (40 k-points, bands at 15 k-points) to 2.8 min (96 k-points, bands at 84 k-points) on 16 vCPUs (Intel Xeon), summing to 5.4 min.", "r²SCAN+rVV10+SOC single point with band energies, 2 runs (16 atoms, 40 k-points): 13 min (bands at 15 k-points) and 23 min (with a search for the band edges over many further k-points) on 16 vCPUs (Intel Xeon).", "Together these used 18 vCPU-hours."]}}